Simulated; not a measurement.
{"formula": "EuGdCuO4", "space_group": "I4mm", "property": "relaxed structure and formation energy", "method": {"name": "r²SCAN", "program": "dft", "known_error": "On oxides and halides in our tests, it missed measured formation enthalpies by 0.07 eV per atom and volumes by 1% on average. Its competing phases and elements may have used any of our builds. Put on one zero, their energies agreed within 0.13 meV per atom in nine of ten, but about one magnetic run in fifty ended in another state."}, "notes": ["A learned potential took the relaxation's first steps, and DFT finished it. No distortion of lower symmetry was looked for, except any that an order of spins or orbitals brings, so the crystal may be unstable against one.", "The hull is built from a list of measured and predicted phases of these elements, in the same method. Most of those were relaxed by a learned potential and then loosely by DFT, which in a few left the potential's cell as it was.", "In our tests the cohesive energies of 22 transition metals missed by 0.4 eV per atom on average, and a compound carries its elements' errors in proportion.", "A label such as O1 counts that element's sites, in the structure's order.", "Our list of phases has no other structure of this formula, so none was compared.", "r²SCAN puts Eu's filled 4f levels too high, which narrows the gap of a compound of divalent Eu or closes it, and its volume can be 5% too small. It also binds trivalent Eu too weakly, by about 0.6 eV for each Eu atom beyond its usual error, in our test against measurement. r²SCAN binds monovalent Cu in oxides too weakly against divalent Cu and the metal, by about 0.1 eV for each Cu atom in our test against measurement. So it makes Cu₂O unstable against CuO and Cu, though the real one is stable.", "Its gap is called direct or indirect in the zone of the magnetic cell, which is twice as large as the crystal's primitive cell and folds its bands.", "Beside the open 4f shell of trivalent Ce, Eu or Yb, the gap in r²SCAN usually opens at the 4f levels, and was 4 to 8 times too narrow in our tests on five oxides.", "r²SCAN can choose the wrong magnetic order, or give one to a crystal that really has none."], "caution": "Some of these results are doubtful; see the notes after them.", "structure": {"cell": {"a": 3.883, "c": 11.899}, "sites": [["Eu", "2a", 0, 0, 0], ["Gd", "2a", 0, 0, 0.2986], ["Cu", "2a", 0, 0, 0.6481], ["O", "4b", 0, 0.5, 0.1471], ["O", "4b", 0, 0.5, 0.3965]], "relaxed_in": "r²SCAN", "before_relaxation": {"source": "a calculated one, made by putting other elements into a structure from the Materials Project or the Crystallography Open Database and relaxing it with the learned potential PET-OMat", "space_group": "I4mm", "cell": {"a": 3.916, "c": 12.057}, "sites": [["Eu", "2a", 0, 0, 0], ["Gd", "2a", 0, 0, 0.2991], ["Cu", "2a", 0, 0, 0.648], ["O", "4b", 0, 0.5, 0.148], ["O", "4b", 0, 0.5, 0.396]]}}, "values": {"formation_energy_eV_per_atom": -2.676, "energy_above_hull_meV_per_atom": 1, "cohesive_energy_eV_per_atom": 5.74, "band_gap_eV": 0.28, "gap_is_direct": false, "least_direct_gap_eV": 0.6, "density_g_per_cm3": 8.08, "volume_Å3_per_atom": 12.82, "magnetic_order": "antiferromagnetic", "kind_of_order_is_decided_in_this_method": true, "net_moment_μB_per_formula_unit": 0.0, "dimensions_of_bonding": 3, "is_polar": true, "nearest_neighbours_Å": {"Cu–O": 1.94, "Gd–O": 2.26, "Eu–O": 2.3}, "neighbours": {"Eu": "8 O (4 at 2.30 and 4 at 2.61 Å) [EuO₈ cube]", "Gd": "8 O (4 at 2.26 and 4 at 2.65 Å) [GdO₈ cube]", "Cu": "4 O at 1.94 Å [CuO₄ square]", "O1": "2 Cu at 1.94 Å (179° apart), 2 Eu at 2.61 Å and 2 Gd at 2.65 Å", "O2": "2 Gd at 2.26 Å and 2 Eu at 2.30 Å"}, "shortest_distances_of_other_pairs_Å": {"Eu–Cu": 3.26, "Gd–Cu": 3.28, "Eu–Gd": 3.55, "Eu–Eu": 3.88, "Gd–Gd": 3.88, "Cu–Cu": 3.88}, "lowest_mixture_of_other_formulas": [{"formula": "Eu2CuO4", "space_group": "I4/mmm", "share_of_atoms": 0.5, "formation_energy_eV_per_atom": -2.476, "structure_is_from": "the Materials Project"}, {"formula": "Gd2O3", "space_group": "Ia-3", "share_of_atoms": 0.357, "formation_energy_eV_per_atom": -3.722, "structure_is_from": "the Materials Project"}, {"formula": "CuO", "space_group": "C2/c", "share_of_atoms": 0.143, "formation_energy_eV_per_atom": -0.771, "structure_is_from": "the Materials Project"}], "energy_above_that_mixture_meV_per_atom": 1}, "notes_on_the_results": {"notes": ["Through its 8 O, Eu shares a face with 1 Gd, edges with 4 Eu, 4 Gd and 4 Cu, and corners with 4 Gd. Through its 8 O, Gd shares a face with 1 Eu, edges with 4 Eu, 4 Gd and 4 Cu, and corners with 4 Eu. Through its 4 O, Cu shares edges with 4 Eu and 4 Gd, and corners with 4 Cu (Cu–O–Cu 179°).", "The formation energy is relative to distorted bcc Eu (antiferromagnetic in r²SCAN), ferromagnetic hcp Gd, fcc Cu and O₂ molecules.", "Its Eu has a moment of about 6 μB, which marks it as trivalent, or nearly so. The real trivalent ion has no moment in its ground state, since its orbital moment, which is left out here, cancels its spin. r²SCAN also puts its one empty majority-spin 4f level at or just above the Fermi level, which closes any real gap or makes it far too narrow."]}, "run_times": {"relaxation_and_ground_state": ["r²SCAN single point, 16 runs (spin-polarised): from 15 s (7 atoms, 100 k-points) to 61 s (7 atoms, 972 k-points) on 4 vCPUs (Intel Xeon), summing to 7.8 min.", "r²SCAN single point, 5 runs (14 atoms, spin-polarised): from 11 s (144 k-points, light settings) to 55 s (600 k-points) on 16 vCPUs, summing to 1.8 min.", "r²SCAN relaxation, 3 runs (spin-polarised): from 22 s (7 atoms, 400 k-points, 6 steps) to 63 s (14 atoms, 600 k-points, 4 steps) on 16 vCPUs (Intel Xeon), summing to 2.0 min.", "r²SCAN single point with band energies, 2 runs (14 atoms, 600 k-points, spin-polarised): 33 s (bands at 13 k-points) and 62 s (bands at 133 k-points) on 16 vCPUs (Intel Xeon).", "Together these used 2.0 vCPU-hours."]}}